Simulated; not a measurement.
{"formula": "CuZn6Al2", "space_group": "C2/m", "property": "optical response and colour of a metal", "method": {"name": "r²SCAN", "program": "dft", "known_error": "In our tests on 21 metals, its reflectance near 633 nm missed the measured one by 4 percentage points in the median, but by 19 to 28 in copper, TiN and AuAl₂, and in an earlier test by 38 in VN."}, "notes": ["The spectrum is that of independent particles, without local fields or spin–orbit coupling. The free electrons' damping isn't calculated, but taken as 0.1 eV. The transitions between bands are smeared by 0.1 eV, and their lifetimes, which would smooth peaks and dips, are left out.", "A reflectance is a flat surface's at normal incidence, and the colour is that of its mirror reflection in daylight. They and ε are means over polarisations. The film is free-standing and has that mean ε, and the sunlight is AM1.5G. The sphere is far smaller than the wavelength, and a value for a range is a mean over photon energy.", "The lowest plasmon is taken as the first energy at which ε₁ rises through zero with an ε₂ under 2, or under 5 if that zero is sharp. The strongest peak of energy loss can lie far higher. Over 8 eV ε₁ often grazes zero, so the plasmon can be many eV wide, and another zero could have counted. Its energy hasn't been tested against measurement."], "caution": "The crystal's structure or ground state is in some doubt; see the notes after the results.", "structure": {"cell": {"a": 12.861, "b": 2.6, "c": 8.275, "beta": 98.17}, "sites": [["Cu", "2a", 0, 0, 0], ["Zn", "4i", 0.104, 0, 0.5715], ["Zn", "4i", 0.228, 0, 0.3112], ["Zn", "4i", 0.3311, 0, 0.977], ["Al", "4i", 0.4652, 0, 0.7325]], "relaxed_in": "r²SCAN", "starting_structure": "a calculated one from the Alexandria database"}, "values": {"unscreened_plasma_energy_of_free_electrons_eV": 6.61, "least_unscreened_plasma_energy_over_polarisations_eV": 6.41, "polarisation_of_plasmon_and_onset": "none, as they are those of the mean ε", "lowest_plasmon_eV": 13.27, "interband_onset_eV": null, "reflectance_percent": {"450 nm": 78, "550 nm": 77, "633 nm": 74, "650 nm": 74}, "permittivity_at_633_nm": {"ε1": -21, "ε2": 39}, "interband_ε2": {"0.5 eV": 84, "0.75 eV": 65, "1 eV": 63, "1.25 eV": 58, "1.5 eV": 49, "2 eV": 38, "3 eV": 13, "5 eV": 3.1}, "plasmonic_quality_−ε1/ε2_at_633_nm": 0.54, "colour_CIELAB": {"L*": 90, "a*": -2, "b*": -1, "C*": 2}, "sunlight_absorbed_by_an_opaque_piece_percent": 23, "daylight_through_a_10_nm_film_percent": 9, "width_of_hyperbolic_range_eV": 0.0, "absorption_of_a_small_sphere_in_water_um2_per_um3": {"400 to 700 nm": 6.8, "700 to 1350 nm": 2.4}, "mean_interband_ε2_from_800_to_2500_nm": 62}, "ground_state": {"method": "r²SCAN", "program": "dft", "energy_above_hull_meV_per_atom": 80, "magnetic_order": "none"}, "notes_on_the_results": {"notes": ["The free electrons' plasma energy is 6.61 eV (6.9 at 31° from a, 6.5 at 41° from c and 6.4 at 12° from b). With the transitions between bands, the lowest plasmon lies at 13.27 eV, where the mean ε₁ rises through zero and ε₂, with the free electrons' part, is 0.65.", "The mean ε₂ of the transitions between bands is already over 1 at 0.3 eV, the lowest energy that is looked at, so no onset is given. A clear window, in which it stays under 1 just above the plasmon, is looked for only where the plasmon lies under 5 eV.", "At 633 nm, depending on the polarisation, the reflectance runs from 73 to 75%, a contrast of 3 points by the unrounded values.", "The absorption of a small sphere of it in water has no strong, clear peak between 0.5 and 5 eV, but rises to 86 μm² per μm³ by 5 eV. The sphere's plasmon needs ε₁ near −3.5 and a small ε₂.", "The remaining notes are on the crystal's structure and ground state.", "The crystal's relaxation began in space group P-1 with 9 atoms in the primitive cell, and ended within 0.03 Å of the higher symmetry of space group C2/m.", "Started from a learned potential's guess instead, DFT relaxes the crystal into another form, with space group C2/m and 14.81 Å³ per atom, which is 4 meV per atom lower."]}, "run_times": {"this_property": ["r²SCAN single point with independent-particle optics (9 atoms, 480 k-points, 240-point k-mesh for the optics, 92 bands, k·p interpolation between the k-points): 87 s on 16 vCPUs (Intel Xeon)."]}}